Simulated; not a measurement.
{"property": "binding of a point defect to a dislocation", "host": "InP", "host_structure": "zinc-blende", "dislocation": "90° Shockley partial", "burgers_vector": "1/6⟨112⟩, 2.41 Å long", "line": "⟨110⟩", "glide_plane": "{111}", "core": "In core", "form": "glide set, with the double-period reconstruction", "defect": "B in place of In", "series": ["Substitutes for In, and its vacancy, at the 90° Shockley partial (In core; double period) in InP, by defect", "B in place of In at the dislocations of InP, by dislocation"], "definition": "The defect's energy in the perfect crystal less that at its best place found at the core, each over the same cell without it, so that a positive value means attraction. The defect is defined by the atoms added and removed, and may take any shape. The main value has the Fermi level 64% of the way up each method's own gap, which is about as near to the middle as the clean cores stay neutral in HSE06, and on each side the charge that HSE06 makes stable there, among those found. The cores' own bands keep their filling.", "cell": "A periodic cell of 576 atoms, 16.7 Å long along the line, has two straight dislocations of opposite sign, joined by a ribbon of intrinsic stacking fault. Each lies 20 Å from the nearest other, and the cell was strained to cancel its mean stress, except along the line. The two cores are chemically unlike, and can carry opposite charges, which shifts each one's electrostatic potential. One dislocation takes the defect.", "method": "Plane-wave PAW DFT in our DFT code, at 0 K, with no vibrations or spin–orbit coupling. Every run has a cutoff of 330 eV (the middle of its fade, and below the program's default for many elements) and Gaussian smearing of 0.01 eV. r²SCAN relaxed the structures, at its own lattice. The values in HSE06 and a dielectric-dependent r²SCAN hybrid (10.3% exact exchange, which is 1/ε∞ in r²SCAN) are single points on those. Each supercell's energy follows our DFT code's search for lower electronic states, magnetic ones included. The reference is a perfect supercell of 576 atoms with the same length along the line. Forces are under 0.02 eV/Å, at the k-point (¼, ¼, ¼). Charged cells have Kumagai and Oba's correction, with r²SCAN's static permittivity (a mean of 12.7), and the two cells are aligned by the potential at the atoms farthest from the cores. A charge counts only where our own test finds its carriers bound to the defect, and not spread through the cell or along a core. A carrier that only a hybrid's own relaxation would trap is missed.", "search": "At the core the learned potential PET-MAD made 64 relaxations, from unlike sites and from random leaps. At each charge of the main search another learned potential relaxed 44 starts. DFT relaxed 24 structures: the lowest of those and some sites picked for their strain or bonding, and at other charges its own lowest and some with a bond opened. The perfect crystal was searched likewise, with 4 in DFT.", "known_errors": "This kind of calculation missed its small check against measurements. In Si, r²SCAN binds neutral O 44% and neutral B 90% more strongly than measured, and neutral Au 53% more weakly, though measurements average over sites. A weaker check of sites, mostly against images of nitride alloys, passed with 9 of 10: in eight cases in GaN, AlN and diamond (four from one experiment) r²SCAN puts the solute on the observed side of the core, as its size alone would, and in GaN it picks the dislocation that gathers more Al, but not the one that gathers more Mg. Binding energies in other hosts, and the charge levels, are unchecked. In 15 repeats, a cell with 1.8 times the atoms changed r²SCAN's binding by 0.025 eV (3%) on average, and by up to 0.08 eV (20%) for a charged dopant in GaAs. In 5, a longer line changed it by 0.016 eV (1%) on average. In 29 random cases, two searches from different seeds, one twice as wide and neither with exchanges of atoms, gave main values within 0.05 eV in 25. For a vacancy and an interstitial in SiC they differed by 0.6 and 0.7 eV (19 and 66%). In 6 cases the energy at some charge differed by over 0.1 eV, so the other charges and the levels are less sure. On 67 bindings in 14 semiconductors, r²SCAN in VASP differed by 0.024 eV (2%) on average, and at most by 0.18 eV (43%), for Cu in InP. That leaves out five in which VASP ended in another spin state, and those in which it gave no value. In 58 tests of r²SCAN, PBEsol and RPBE on small cells, these settings gave forces within 0.5% of those at 600 eV with the default cores.", "doubts": ["A charged defect's binding here includes the electrostatic potential of a charged line, which depends on the distance to the other core, and in a real crystal on its screening."], "charge": {"at_the_core": 2, "in_the_perfect_crystal": 0}, "binding_energy_eV": {"r²SCAN": 0.53, "HSE06": 0.64, "dielectric-dependent r²SCAN hybrid": 0.5}, "agreement": "All find attraction. They span 0.14 eV, or 25% of their mean size.", "by_charge": {"+3": {"r²SCAN at the core": "3 P at 1.94–1.96 Å, 1.0 μB, but not stable while the clean core is neutral, so the core itself may hold these carriers", "r²SCAN in the perfect crystal": "not calculated"}, "+2": {"r²SCAN at the core": "3 P at 1.95–1.96 Å, 0.0 μB", "r²SCAN in the perfect crystal": "leaves holes in a band"}, "+1": {"r²SCAN at the core": "4 P at 2.03–2.09 Å, 1.0 μB", "r²SCAN in the perfect crystal": "not calculated"}, "0": {"r²SCAN at the core": "4 P at 2.04–2.10 Å, 0.0 μB", "r²SCAN in the perfect crystal": "4 P at 2.09 Å, 0.0 μB", "binding_eV": {"r²SCAN": 0.57, "HSE06": 0.62}}, "−2": {"r²SCAN at the core": "changes the other dislocation's bonds, probably by passing carriers to it", "r²SCAN in the perfect crystal": "leaves electrons in a band"}}, "charge_levels": {"about": "Transitions between the charges that count, in eV above the perfect crystal's valence edge, so with no shallow, hydrogen-like ones. HSE06 has only the charges that r²SCAN makes stable, or nearly so, in or near its gap, at the core or in the crystal. The core's are given only within the window in which the clean core stays neutral, as judged by the clean array's bands and by opening a bond to trap two carriers.", "r²SCAN": {"crystal's_gap": 1.03, "in_the_perfect_crystal": "none found", "window": [0.54, 1.03], "at_the_core": {"+2/0": 0.64}, "binding_eV_with_the_Fermi_level_at_the_window's_ends": [0.77, 0.57]}, "HSE06": {"crystal's_gap": 1.36, "in_the_perfect_crystal": "none found", "window": [0.82, 1.35], "at_the_core": {"+2/0": 0.88}, "binding_eV_with_the_Fermi_level_at_the_window's_ends": [0.74, 0.62]}}, "by_place": {"about": "r²SCAN's binding at each unlike place that it relaxed, with the charge 0 there and in the perfect crystal. It leaves out 4 where the defect didn't hold that charge or the other dislocation changed, which may be lower.", "columns": ["x from the core's middle (Å)", "y", "the clean site's volume (% over the crystal's)", "nearest atoms", "binding (eV)"], "rows": [[2.1, 4.4, -4.1, "4 P at 2.04–2.10 Å", 0.57], [-1.5, 4.3, -3.7, "4 P at 2.04–2.08 Å", 0.56], [-1.5, 4.4, -4.2, "4 P at 2.04–2.12 Å", 0.46], [9.4, -9.4, 0.0, "4 P at 2.09 Å", 0.0, "between the dislocations"]]}, "structures_in_r²SCAN": {"about": "Of the main states. Atoms are given in Å from the guest, with z along the line, and at the core y normal to {111}. The crystal's nearest neighbours are 2.56 Å apart. A Löwdin charge depends on its basis, and suits only a comparison of the two places.", "clean_core": {"period_ang": 8.35, "in_8.35_ang_of_line": {"rings_of_3_4_5_or_7_atoms": {"5": 4, "7": 8}, "atoms_without_their_four_usual_neighbours": {"In bonded to 1 In and 3 P": 4}}, "shortest_and_longest_bonds_ang": {"In–P": [2.5, 2.69], "In–In": [2.79, 2.79]}, "least_and_greatest_bond_angle_deg": [94, 139]}, "at_the_core": {"ang_from_the_core's_middle": 3.8, "side": "the extra half-plane's (compressed)", "clean_site's_Voronoi_volume_percent_over_the_crystal's": 8.8, "clean_site's_neighbours": {"In": 1, "P": 3}, "electron's_potential_energy_at_the_clean_site_over_the_far_atoms'_eV": 0.67, "nearest_atoms": "3 P at 1.95–1.96 Å", "ang_off_its_site": 0.81, "host_atoms_that_moved_over_0.3_bonds": 0, "Lowdin_charge_e": -0.28, "moment_added_to_the_cell_muB": 0.0, "charge_correction_eV": 0.23, "atoms": ["B 0.00 0.00 0.00", "P -0.31 1.92 -0.02", "P 0.31 -0.94 1.69", "P 0.32 -0.95 -1.68", "In 2.86 -0.26 2.04", "In 2.87 -0.26 -2.03", "In 2.04 3.11 0.00", "In -1.45 3.05 2.05", "In -1.46 3.01 -2.11", "In -0.10 -3.57 1.96", "In -0.09 -3.57 -1.95", "In -0.57 -0.27 -4.07", "In -0.58 -0.23 4.10", "P 4.05 -1.18 0.01", "In -3.79 -0.10 1.91", "P 3.18 2.27 2.09", "P 3.18 2.27 -2.10"]}, "in_the_perfect_crystal": {"nearest_atoms": "4 P at 2.09 Å", "ang_off_its_site": 0.0, "host_atoms_that_moved_over_0.3_bonds": 0, "Lowdin_charge_e": -0.35, "moment_added_to_the_cell_muB": 0.0, "relaxation_volume_from_the_cell's_pressure_ang3": -37.3, "atoms": ["B 0.00 0.00 0.00", "P 0.00 2.09 0.00", "P -1.97 -0.70 0.00", "P 0.98 -0.70 1.71", "P 0.98 -0.70 -1.71", "In -1.16 3.27 2.02", "In -3.47 0.00 2.02", "In -1.16 3.27 -2.02", "In -3.47 0.00 -2.02", "In 2.33 3.28 0.00", "In 3.49 0.01 2.01", "In -2.31 -3.29 0.00", "In 1.16 -3.29 2.01", "In 1.16 -3.29 -2.01", "In 3.49 0.01 -2.01", "In -0.01 0.00 4.04", "In -0.01 0.00 -4.04"]}}, "run_times": ["r²SCAN relaxation of the host alone in the dipole's cell, with a search for lower electronic states, in our DFT code (576 atoms): 53 s on one H100.", "a search of a defect's sites and shapes, with the learned potential PET-MAD, 2 runs (576 atoms): 118 to 382 s each on 16 vCPUs (Intel Xeon).", "r²SCAN relaxation of the defect in the dipole's cell, with a search for lower electronic states, in our DFT code, 24 runs (576 atoms): 49 to 368 s each on one H100.", "relaxations with a learned potential, and not DFT, 8 runs (576 atoms): 4 to 8 s each on one shared H100.", "r²SCAN relaxation of the host after the guest has left, in the dipole's cell, with a search for lower electronic states, in our DFT code, 2 runs (576 atoms): 72 to 79 s each on one H100.", "HSE06 single point of the defect in the dipole's cell, with a search for lower electronic states, in our DFT code, 4 runs (576 atoms): 113 to 128 s each on one H100.", "HSE06 single point of the host alone in the dipole's cell, with a search for lower electronic states, in our DFT code (576 atoms): 114 s on one H100.", "r²SCAN relaxation of carriers that the clean core traps, in the dipole's cell, with a search for lower electronic states, in our DFT code (576 atoms): 54 s on one H100.", "HSE06 single point of carriers that the clean core traps, in the dipole's cell, with a search for lower electronic states, in our DFT code (576 atoms): 113 s on one H200.", "r²SCAN relaxation of carriers that the clean core traps, in the dipole's cell, with a search for lower electronic states, in our DFT code (576 atoms): 85 s on one H200.", "dielectric-dependent r²SCAN hybrid single point of the defect in the dipole's cell, with a search for lower electronic states, in our DFT code (576 atoms): 160 s on one H100.", "dielectric-dependent r²SCAN hybrid single point of the host alone in the dipole's cell, with a search for lower electronic states, in our DFT code (576 atoms): 139 s on one H200.", "r²SCAN relaxation of the host alone in the perfect supercell, with a search for lower electronic states, in our DFT code (576 atoms): 46 s on one H100.", "r²SCAN relaxation of the defect in the perfect supercell, with a search for lower electronic states, in our DFT code (576 atoms): 49 s on one H100.", "r²SCAN relaxation of the defect in the perfect supercell, with a search for lower electronic states, in our DFT code, 3 runs (576 atoms): 51 to 69 s each on one H200.", "HSE06 single point of the defect in the perfect supercell, with a search for lower electronic states, in our DFT code (576 atoms): 106 s on one H200.", "HSE06 single point of the host alone in the perfect supercell, with a search for lower electronic states, in our DFT code (576 atoms): 111 s on one H200.", "dielectric-dependent r²SCAN hybrid single point of the defect in the perfect supercell, with a search for lower electronic states, in our DFT code (576 atoms): 152 s on one H200.", "dielectric-dependent r²SCAN hybrid single point of the host alone in the perfect supercell, with a search for lower electronic states, in our DFT code (576 atoms): 148 s on one H200."]}